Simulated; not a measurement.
{"formula": "Tl2PbHfSe4", "space_group": "C2/c", "property": "Bader charges", "method": {"name": "r²SCAN+rVV10, with Bader's analysis of the density", "program": "our DFT code", "known_error": "In our tests on over 100 crystals, our DFT code's and VASP's mean charges of an element differed by 0.01 e in the median, and by about 0.3 e at most, in perchlorates, where our DFT code's match a calculation with all the electrons."}, "notes": ["Sites are numbered by element in the order of the structure's list, and are given only where an element's atoms differ by 0.05 e or more.", "A Bader charge is not an oxidation state: in a salt it's usually smaller, and in an alloy it also counts how the atoms share the space.", "Our own script averages the atoms' charges, and gives any maximum of the density on a bond between two like atoms of a non-metal or metalloid to those atoms.", "The values leave out spin–orbit coupling.", "The remaining notes are on the crystal's structure and ground state.", "Without spin–orbit coupling, the gap in r²SCAN+rVV10 of a compound of Pb, Bi or Po can be far wider than the real one, as it is in PbTe and Bi₂Te₃.", "With spin–orbit coupling a gap in r²SCAN+rVV10 is usually too narrow, so it needn't be nearer the real one than the gap without."], "values": {"mean_charges_e": {"Tl": 0.56, "Pb": 0.96, "Hf": 2.09, "Se": -1.04}, "charges_of_unlike_sites_e": {"Se1": -1.08, "Se2": -1.01}, "mean_basin_volumes_Å3": {"Tl": 30.1, "Pb": 25.1, "Hf": 13.7, "Se": 31.2}}, "structure": {"cell": {"a": 15.937, "b": 8.498, "c": 6.994, "beta": 109.15}, "sites": [["Tl", "8f", 0.248, 0.1261, 0.2282], ["Pb", "4e", 0, 0.8774, 0.25], ["Hf", "4e", 0, 0.3771, 0.25], ["Se", "8f", 0.0987, 0.3973, 0.0039], ["Se", "8f", 0.1088, 0.1582, 0.4667]], "relaxed_in": "r²SCAN+rVV10", "starting_structure": "a measured one from the Crystallography Open Database"}, "ground_state": {"method": "r²SCAN+rVV10", "program": "our DFT code", "energy_above_hull_meV_per_atom": 0, "magnetic_order": "none"}, "run_times": {"this_property": ["Our DFT code, r²SCAN+rVV10 single point with Bader charges (16 atoms, 100 k-points): 44 s on 16 vCPUs (AMD EPYC)."]}}